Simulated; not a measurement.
{"formula": "Pt3Pb2Se2", "space_group": "Cmcm", "property": "surface energy and work function", "of": {"face": "(1 3 0)", "termination": "Se (out of Pt2Se), with Pt at 0.98 Å, Pb at 1.60 Å, 2 Pt (out of Pt2Se) at 1.78 Å and Se at 2.04 Å beneath it as cut"}, "method": {"name": "r²SCAN on a slab", "program": "dft", "known_error": "In our r²SCAN tests, work functions were 0.2 eV too low on average and up to 0.7 (37 faces of 16 crystals), and five elements' mean surface energies within 21% of measurement; compounds' are untested."}, "notes": ["The surface stress is rough: in our test on one face of a metal, it went from 0.8 to 1.9 N/m with the mesh and the thickness.", "The cut isn't flat, but goes round some atoms.", "The cut breaks 7.1 Pt–Pb (2.77 to 2.89 Å) bonds per nm², for the two new faces together.", "The slab is bare and stoichiometric. A learned potential (PET-OMat) chose its cut and starting positions, from which r²SCAN relaxed it. A reconstruction may have been missed, and no other thickness was tried.", "The values leave out spin–orbit coupling."], "caution": "Some of these results are doubtful; see the notes after them.", "values": {"surface_energy_J_per_m2": 0.4, "work_function_eV": 4.59, "tensile_surface_stress_averaged_over_directions_N_per_m": 0.4, "outer_atoms_move_out_from_slab_middle_A": {"Se": -0.31}}, "structure": {"cell": {"a": 9.115, "b": 12.601, "c": 5.624}, "sites": [["Pt", "4c", 0, 0.1624, 0.25], ["Pt", "8e", 0.2753, 0, 0], ["Pb", "4c", 0, 0.3825, 0.25], ["Pb", "4c", 0, 0.8924, 0.25], ["Se", "8g", 0.2332, 0.6586, 0.25]], "relaxed_in": "r²SCAN", "starting_structure": "a calculated one from the Open Quantum Materials Database", "slab": {"atoms": 42, "thickness_A": 11.4, "surface_cell": {"a": 5.62, "b": 15.05, "gamma": 90.0}}}, "ground_state": {"method": "r²SCAN", "program": "dft", "energy_above_hull_meV_per_atom": 0, "magnetic_order": "none"}, "notes_on_the_results": {"notes": ["The atoms of so soft a crystal can stay where the learned potential left them, with forces under the limit, so the outer atoms' moves are unsure."]}, "run_times": {"this_property": ["The learned potential PET-OMat, first guess at the structure, which DFT may not use (14 atoms): 10 s on 4 vCPUs (Intel Xeon).", "The learned potential PET-OMat, screening and relaxations of candidate slabs, 3 runs (at most 112 atoms): from 44 s (1 face) to 5.6 min (14 faces) on 16 vCPUs, summing to 7.4 min.", "r²SCAN relaxation in a fixed cell, 3 runs (cell with vacuum): from 49 s (28 atoms, 28 k-points, 6 steps) to 2.5 min (42 atoms, 21 k-points, 7 steps) on 16 vCPUs (Intel Xeon), summing to 4.8 min.", "r²SCAN single point, 6 runs: from 47 s (14 atoms, 630 k-points) to 2.7 min (42 atoms, 40 k-points, cell with vacuum) on 16 vCPUs (Intel Xeon), summing to 7.6 min.", "Together these used 5.3 vCPU-hours.", "These runs were for 3 cuts of its faces together."]}}